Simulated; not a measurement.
{"formula": "K2AgAs3Se6", "space_group": "P2_1/c", "property": "point defect", "of": {"defect": "Ge on As's site", "site": ["As", "4e", 0.3863, 0.169, 0.5066]}, "method": {"name": "HSE06 supercell at one k-point, with the atoms held where r²SCAN+rVV10 left them after a search in PBEsol, and corrected for its size", "program": "VASP 6.6.1, with our DFT code for the band gap and the permittivities, and pydefect 0.10.1 for the correction", "known_error": "Twenty donors' levels were 0.13 eV from measured ones on average, but the eight deeper than 0.1 eV were 0.3 off and the worst 1.2; it binds localised holes less deeply than our study in r²SCAN, by up to 2 eV in the widest gaps."}, "notes": ["Only the nearest neighbours are listed, so longer bonds may be left out.", "The remaining notes are on the crystal's structure and ground state.", "r²SCAN+rVV10 puts Cu's and Ag's filled d levels too high, so such a compound's gap is typically 0.6 to 1.1 eV too narrow, and can close."], "caution": "Some of these results are doubtful; see the notes after them.", "values": {"host_band_gap_eV": 2.14, "stable_charges": [1, 0, -1], "transition_levels": [{"charges": "+1/0", "above_valence_band_eV": 0.41, "below_conduction_band_eV": 1.73}, {"charges": "0/-1", "above_valence_band_eV": 0.76, "below_conduction_band_eV": 1.38}]}, "structure": {"cell": {"a": 12.598, "b": 7.504, "c": 17.93, "beta": 127.96}, "sites": [["K", "4e", 0.0846, 0.1175, 0.2399], ["K", "4e", 0.2813, 0.6331, 0.6133], ["Ag", "4e", 0.0266, 0.0097, 0.4269], ["As", "4e", 0.2816, 0.0919, 0.6575], ["As", "4e", 0.3341, 0.558, 0.3699], ["As", "4e", 0.3863, 0.169, 0.5066], ["Se", "4e", 0.0889, 0.2234, 0.056], ["Se", "4e", 0.1527, 0.6924, 0.229], ["Se", "4e", 0.2158, 0.0943, 0.9196], ["Se", "4e", 0.2522, 0.5844, 0.959], ["Se", "4e", 0.3839, 0.2098, 0.8142], ["Se", "4e", 0.4582, 0.2426, 0.6644]], "relaxed_in": "r²SCAN+rVV10", "starting_structure": "a measured one from the Crystallography Open Database"}, "ground_state": {"method": "r²SCAN+rVV10", "program": "our DFT code", "energy_above_hull_meV_per_atom": 0, "magnetic_order": "none"}, "notes_on_the_results": {"notes": ["Charges from +1 to −1 were calculated, in a supercell of 96 atoms whose images lie 14.7 Å apart. There, at one mean-value k-point, away from Γ, VASP relaxed eleven defect structures with PBEsol, and then, with r²SCAN+rVV10, the best at each charge that the defect held. A relaxation stops, often at its first step in the second functional, once it is predicted to gain under 4 meV more in the first or 8 meV in the second, and that gain is counted. One that runs out of steps may have up to 50 meV left. The size correction (after Kumagai and Oba) uses a static permittivity of 8.9 to 11.8 by axis. Of three sites it is on the one that is lowest at a charge of −1, by 0.00 and 0.02 eV in PBEsol. Its other charges were started only there, and on another site its levels may differ.", "VASP then ran HSE06 on four of the defect's structures and on the perfect cell, with the atoms held. Those are the states that were stable in r²SCAN or might become so, and the hybrid hasn't tested any other charge. The valence-band top is the perfect cell's highest level, moved by r²SCAN's step from its k-point to the true top, and the gap of 2.1 eV is HSE06's by our DFT code.", "As the Fermi level rises through the gap, the defect's charge goes from +1 to 0, then −1. (+1/0) lies 0.41 eV above the valence-band top and 1.73 eV below the conduction-band bottom. (0/−1) lies 0.76 eV above the valence-band top and 1.38 eV below the conduction-band bottom.", "Counting from the valence-band top, the study from r²SCAN+rVV10's energies, in the same gap, has (+1/0) unsettled at 0.33 eV; (0/−1) at 0.75 eV. That study's energy at a charge of 0 isn't plain r²SCAN's, whose self-interaction tends to spread a carrier. The trapped hole's energy is taken from its orbital, as calculated in the same structure without that carrier.", "At a charge of −1, it has 3 Se at 2.42 to 2.59 Å, where As had 3 Se at 2.33 to 2.47 Å. At a charge of 0, with one unpaired electron and 52% of the atoms' spin on one Ge and one Se, it has 3 Se at 2.34 to 2.48 Å, where As had 3 Se at 2.33 to 2.47 Å. At a charge of +1, it has 3 Se at 2.30 to 2.38 Å, where As had 3 Se at 2.33 to 2.47 Å, and lies 0.6 Å off the site.", "With self-interaction taken out, the study in r²SCAN traps a hole 0.75 eV from the valence-band top, at a charge of 0. Methods can differ by half an eV or more on such a carrier, even on one structure."]}, "run_times": {"this_property": ["Our DFT code, r²SCAN single point, 2 runs (48 atoms): 25 s (12 k-points) and 40 s (32 k-points) on 16 vCPUs (Intel Xeon).", "Our DFT code, r²SCAN single point with band energies, 4 runs (48 atoms): from 31 s (18 k-points, bands at 4 k-points) to 2.2 min (12 k-points, bands at 55 k-points) on 16 vCPUs, summing to 5.6 min.", "Our DFT code, HSE06 single point with band energies (48 atoms, 4 k-points, bands at 3 k-points): 1.8 h on 32 vCPUs (Intel Xeon).", "Our DFT code, r²SCAN DFPT Γ-point phonons, permittivity and Born charges with their ground state (48 atoms, 12 k-points, further k-points of its own for the field's response): 22 min on 16 vCPUs (Intel Xeon).", "pydefect, finite-size charge corrections, 19 runs: 2 to 5 s each on 4 vCPUs (AMD EPYC), summing to 51 s.", "Its runs, timed or not, include those on the perfect crystal, and the semilocal search for the defect's structures."]}}